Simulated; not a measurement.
{"formula": "NaGa(SeO3)2", "space_group": "Pnma", "property": "large polarons", "method": {"name": "r²SCAN, by Fröhlich's model and Feynman's solution of it, from the band masses, the Born charges and the vibrations at Γ", "program": "dft", "known_error": "In our tests on six simple semiconductors and halides, the electrons' coupling lay within 20% of the value that follows from measurements in five (listed by Devreese, arXiv:cond-mat/0004497) and was half of it in CuCl (whose measured phonon we took from memory), and holes, edges of d or f bands and compounds of Pb, Bi or Po weren't tested."}, "notes": ["The remaining notes are on the crystal's structure and ground state.", "The gap in r²SCAN is typically 20 to 30% too narrow, by our tests."], "structure": {"cell": {"a": 12.47, "b": 5.321, "c": 7.828}, "sites": [["Na", "4c", 0.1119, 0.25, 0.013], ["Ga", "4c", 0.3985, 0.25, 0.2004], ["Se", "4c", 0.2065, 0.25, 0.4892], ["Se", "4c", 0.4332, 0.25, 0.7899], ["O", "4c", 0.339, 0.25, 0.4338], ["O", "4c", 0.4813, 0.25, 0.992], ["O", "8d", 0.002, 0.0062, 0.8001], ["O", "8d", 0.2115, -0.0002, 0.6259]], "relaxed_in": "r²SCAN", "starting_structure": "a measured one from the Crystallography Open Database"}, "values": {"electron_frohlich_coupling": null, "electron_polaron_binding_meV": null, "electron_polaron_mass_m_e": null, "hole_frohlich_coupling": null, "hole_polaron_binding_meV": null, "hole_polaron_mass_m_e": null, "mean_longitudinal_polar_phonon_meV": null}, "ground_state": {"method": "r²SCAN", "program": "dft", "energy_above_hull_meV_per_atom": 0, "magnetic_order": "none"}, "notes_on_the_results": {"notes": ["A vibration at Γ is imaginary, at 44i cm⁻¹, so the crystal would distort. That vibration's kinetic energy is 96% O. The model can't be solved with that vibration. ε∞, which doesn't depend on the vibrations, is 3.34."]}, "run_times": {"this_property": ["r²SCAN DFPT Γ-point phonons, permittivity and Born charges with their ground state (40 atoms, 24 k-points, further k-points of its own for the field's response): 4.5 min on 16 vCPUs (Intel Xeon).", "r²SCAN single point with band energies (40 atoms, 24 k-points, bands at 56 k-points): 28 s on 16 vCPUs (Intel Xeon).", "Together these used 80 vCPU-minutes."]}}